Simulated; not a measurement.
{"formula": "Mg2NbGa4", "space_group": "I4/mmm", "property": "relaxed structure and formation energy", "method": {"name": "r²SCAN", "program": "dft", "known_error": "On alloys and other crystals with few anions or none in our tests, it missed measured formation enthalpies by 0.05 eV per atom and volumes by 1.5% on average. Its competing phases and elements may have used any of our builds. Put on one zero, their energies agreed within 0.13 meV per atom in nine of ten, but about one magnetic run in fifty ended in another state."}, "notes": ["A learned potential took the relaxation's first steps, and DFT finished it. No distortion of lower symmetry was looked for, except any that an order of spins or orbitals brings, so the crystal may be unstable against one.", "The hull is built from a list of measured and predicted phases of these elements, in the same method. Most of those were relaxed by a learned potential and then loosely by DFT, which in a few left the potential's cell as it was.", "In our tests the cohesive energies of 22 transition metals missed by 0.4 eV per atom on average, and a compound carries its elements' errors in proportion.", "The states at the Fermi level are averaged over about 0.1 eV.", "The formation energy is relative to hcp Mg, bcc Nb and α-Ga.", "Our list of phases has no other structure of this formula, so none was compared."], "structure": {"cell": {"a": 5.734, "c": 7.819}, "sites": [["Mg", "4c", 0, 0.5, 0], ["Nb", "2a", 0, 0, 0], ["Ga", "8f", 0.25, 0.25, 0.25]], "relaxed_in": "r²SCAN", "before_relaxation": {"source": "a calculated one from the Alexandria database", "space_group": "I4/mmm", "cell": {"a": 5.8, "c": 7.855}, "sites": [["Mg", "4c", 0, 0.5, 0], ["Nb", "2a", 0, 0, 0], ["Ga", "8f", 0.25, 0.25, 0.25]]}}, "values": {"formation_energy_eV_per_atom": -0.169, "energy_above_hull_meV_per_atom": 97, "cohesive_energy_eV_per_atom": 3.2, "band_gap_eV": 0.0, "states_at_fermi_level_per_eV_per_atom": 0.36, "unenhanced_sommerfeld_coefficient_mJ_per_K2_per_mol_of_atoms": 0.86, "density_g_per_cm3": 5.43, "volume_Å3_per_atom": 18.36, "magnetic_order": "none", "dimensions_of_bonding": 3, "is_polar": false, "nearest_neighbours_Å": {"Mg–Ga": 2.82, "Nb–Ga": 2.82}, "neighbours": {"Mg": "8 Ga at 2.82 Å and 2 Nb at 2.87 Å", "Nb": "8 Ga at 2.82 Å and 4 Mg at 2.87 Å [cuboctahedron]", "Ga": "4 Mg at 2.82 Å, 2 Nb at 2.82 Å and 4 Ga at 2.87 Å"}, "shortest_distances_of_other_pairs_Å": {"Mg–Mg": 3.91}, "lowest_mixture_of_other_formulas": [{"formula": "Nb5Ga13", "space_group": "Cmmm", "share_of_atoms": 0.514, "formation_energy_eV_per_atom": -0.363, "structure_is_from": "the Materials Project"}, {"formula": "Mg2Ga", "space_group": "P-62c", "share_of_atoms": 0.257, "formation_energy_eV_per_atom": -0.154, "structure_is_from": "the Materials Project"}, {"formula": "MgGa", "space_group": "Cmcm", "share_of_atoms": 0.229, "formation_energy_eV_per_atom": -0.173, "structure_is_by_analogy": true}], "energy_above_that_mixture_meV_per_atom": 97}, "notes_on_the_results": {"notes": ["No lower state came from starting with parallel or opposed spins."]}, "run_times": {"relaxation_and_ground_state": ["The learned potential PET-MAD, first guess at the structure, which DFT may not use (7 atoms): 14 s on 4 vCPUs (AMD EPYC).", "r²SCAN single point, 7 runs: from 6 s (7 atoms, 9×9×9 k-mesh) to 36 s (14 atoms, 144 k-points, spin-polarised, light settings) on 4 vCPUs, summing to 1.8 min.", "r²SCAN single point (14 atoms, 144 k-points, spin-polarised, light settings): 11 s on 16 vCPUs (Intel Xeon).", "r²SCAN relaxation (7 atoms, 7×7×7 k-mesh, 4 steps): 6 s on 4 vCPUs (AMD EPYC).", "r²SCAN relaxation (7 atoms, 9×9×9 k-mesh, 4 steps): 7 s on 16 vCPUs (Intel Xeon).", "r²SCAN single point with band energies (7 atoms, 7×7×7 k-mesh, bands at 150 k-points): 21 s on 4 vCPUs (Intel Xeon).", "Together these used 15 vCPU-minutes."]}}